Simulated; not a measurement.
{"formula": "N2TeSe2", "space_group": "C2/m", "property": "effective masses", "method": {"name": "r²SCAN+rVV10 without spin–orbit coupling or phonons, as the bare bands' conductivity masses, averaged over each edge's carriers at 300 K", "program": "The DFT code and BoltzTraP2 26.3.1", "known_error": "In our tests against HSE06 with spin–orbit coupling, r²SCAN's mean masses were 8% off for the electrons of 12 semiconductors and 13% off for the holes of nine, which were mostly too light."}, "notes": ["The layers lie in the ab plane.", "A carrier's mass is the harmonic mean over directions.", "The distance to the next band is the least at one k-point, among the states within 0.1 eV of the edge.", "Spin–orbit coupling on its heavy atoms can change the masses markedly.", "Values are capped at 50 mₑ. A heavier mass is only rough, and the interpolation's noise can make it far too light.", "Coordinates of k are in the reciprocal axes of the conventional cell.", "The remaining notes are on the crystal's structure and ground state.", "Without spin–orbit coupling, a narrow gap in r²SCAN+rVV10 of a compound of Sb, Te, Hg or Tl can be too wide as well as too narrow.", "With spin–orbit coupling a gap in r²SCAN+rVV10 is usually too narrow, so it needn't be nearer the real one than the gap without."], "caution": "The crystal's structure or ground state is in some doubt; see the notes after the results.", "values": {"electron_mass_mₑ": 0.21, "electron_masses_by_direction_mₑ": {"along a": 0.14, "along b": 0.14, "normal to the ab plane": "over 50"}, "electron_mass_within_layers_mₑ": 0.14, "electron_density_of_states_mass_mₑ": 0.57, "effective_density_of_conduction_states_at_300_K_per_cm3": 1.1e+19, "conduction_bottom_at": "zone-boundary point k = (0, 0, 0.5)", "distance_to_the_next_conduction_band_eV": 0.7, "hole_mass_mₑ": 0.85, "hole_masses_by_direction_mₑ": {"along a": 0.54, "along b": 0.61, "normal to the ab plane": "over 50"}, "hole_mass_within_layers_mₑ": 0.57, "hole_density_of_states_mass_mₑ": 5.7, "effective_density_of_valence_states_at_300_K_per_cm3": 3.4e+20, "valence_top_at": "near k = (0.29, 0.1, −0.2)", "distance_to_the_next_valence_band_eV": 0.88}, "structure": {"cell": {"a": 6.804, "b": 3.933, "c": 10.705, "beta": 115.6}, "sites": [["N", "4i", 0.4481, 0.5, 0.5273], ["Te", "2a", 0, 0, 0], ["Se", "4i", 0.4502, 0, 0.1717]], "relaxed_in": "r²SCAN+rVV10", "starting_structure": "a calculated one from the Alexandria database"}, "ground_state": {"method": "r²SCAN+rVV10", "program": "dft", "energy_above_hull_meV_per_atom": 33, "magnetic_order": "none"}, "notes_on_the_results": {"notes": ["Electrons, whose edge lies at the zone-boundary point k = (0, 0, 0.5): 0.14 mₑ along a, 0.14 along b and 58 normal to the ab plane, with a harmonic mean of 0.21. Within the layers the harmonic mean is 0.14. Their density-of-states mass, with all bands and valleys, is 0.57 mₑ. At the edge's own wavevector, the next band lies 0.81 eV higher. Among the states within 0.1 eV of the edge, that vertical distance falls to about 0.70 eV.", "Holes, whose edge lies at a point near k = (0.29, 0.1, −0.2): 0.54 mₑ along a, 0.61 along b and 68 normal to the ab plane, with a harmonic mean of 0.85. Within the layers the mass runs from 0.54 mₑ along a to 0.61 along b, with a harmonic mean of 0.57. Their density-of-states mass, with all bands and valleys, is 5.65 mₑ. At the edge's own wavevector, the next band lies 1.26 eV lower. Among the states within 0.1 eV of the edge, that vertical distance falls to about 0.88 eV.", "The remaining notes are on the crystal's structure and ground state.", "The crystal's relaxation moved far from the starting structure."]}, "run_times": {"this_property": ["r²SCAN+rVV10 single point with band energies, 2 runs (5 atoms, 192 k-points): 12 s (bands at 1 k-point) and 14 s (bands at 125 k-points) on 4 vCPUs (AMD EPYC).", "r²SCAN+rVV10 single point with band energies, 4 runs (5 atoms, 192 k-points): from 7 s (bands at 320 k-points) to 9 s (bands at 260 k-points) on 16 vCPUs (AMD EPYC), summing to 31 s.", "BoltzTraP2, band interpolation and Boltzmann transport (5 atoms, 2 bands, 628 irreducible k-points): 10 s on 4 vCPUs (AMD EPYC).", "Together these used 11 vCPU-minutes."]}}